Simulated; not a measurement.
{"formula": "C12H10MgO5S", "space_group": "C2/c", "property": "spin–orbit splittings at the band edges", "method": {"name": "r²SCAN with spin–orbit coupling", "program": "dft", "known_error": "In our tests on 11 semiconductors with no atom heavier than tellurium, r²SCAN's split-off energies were typically 5% under the measured ones (in Carrier and Wei, arXiv:cond-mat/0403409), while its gaps are usually too narrow, and its spin splittings have had only one test against measurement (Sakano et al., arXiv:1205.3005)."}, "notes": ["The bands, and so the gap, were made self-consistent with spin–orbit coupling, with no atom moved.", "The crystal has an inversion, which with time reversal keeps every level twofold, so no band's spins are split.", "Coordinates of k are in the reciprocal axes of the conventional cell.", "The remaining notes are on the crystal's structure and ground state.", "The gap in r²SCAN+rVV10 is typically 20 to 30% too narrow, by our tests."], "structure": {"cell": {"a": 12.557, "b": 18.567, "c": 5.943, "beta": 113.77}, "sites": [["Mg", "4e", 0, 0.0246, 0.25], ["H", "8f", 0.0173, 0.1642, 0.1398], ["H", "8f", 0.0685, 0.3651, 0.4327], ["H", "8f", 0.1364, 0.1075, 0.7157], ["H", "8f", 0.1946, 0.3123, 0.1996], ["H", "8f", 0.2361, 0.4464, 0.5176], ["C", "8f", 0.1206, 0.335, 0.8118], ["C", "8f", 0.1325, 0.3721, 0.6192], ["C", "8f", 0.1893, 0.0739, 0.0919], ["C", "8f", 0.2024, 0.1124, 0.9011], ["C", "8f", 0.2033, 0.3427, 0.0522], ["C", "8f", 0.2264, 0.4174, 0.6665], ["O", "4e", 0, 0.1319, 0.25], ["O", "8f", 0.0213, 0.2396, 0.9747], ["O", "8f", 0.0985, 0.0308, 0.0469], ["S", "4e", 0, 0.721, 0.25]], "relaxed_in": "r²SCAN+rVV10", "starting_structure": "a measured one from the Crystallography Open Database"}, "values": {"r²SCAN_gap_without_the_coupling_eV": 3.46, "r²SCAN_gap_with_the_coupling_eV": 3.46, "valence_top_at": "zone-boundary point k = (0, 1, 0)", "conduction_bottom_at": "near k = (0.25, 0, −0.38)", "valence_spin_splitting_meV": 0, "valence_spin_splitting_coefficient_α_eV_Å": 0, "conduction_spin_splitting_meV": 0, "conduction_spin_splitting_coefficient_α_eV_Å": 0}, "ground_state": {"method": "r²SCAN+rVV10", "program": "dft", "energy_above_hull_meV_per_atom": 212, "magnetic_order": "none"}, "notes_on_the_results": {"notes": ["Without the coupling, neither edge is a threefold level that lies clear of the other bands, so no split-off energy is given."]}, "run_times": {"this_property": ["r²SCAN single point, 2 runs (58 atoms): 7 s (16 k-points) and 17 s (72 k-points) on 16 vCPUs (AMD EPYC).", "r²SCAN single point with band energies, 3 runs (58 atoms, 16 k-points): from 14 s (bands at 25 k-points) to 50 s (bands at 64 k-points) on 16 vCPUs, summing to 91 s.", "r²SCAN+SOC single point with band energies (58 atoms, 16 k-points, with a search for the band edges over many further k-points): 43 s on 16 vCPUs (AMD EPYC).", "Together these used 42 vCPU-minutes."]}}